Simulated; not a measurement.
{"formula": "Ba4SnTe5", "space_group": "I4", "property": "Pockels effect", "method": {"name": "r²SCAN perturbation theory for χ⁽²⁾, the Raman tensors and the Born charges, and r²SCAN+rVV10 finite displacements for the vibrations at Γ, in a clamped cell at 0 K and at low optical frequency", "program": "The DFT code, with our own scripts for combining those by Veithen, Gonze and Ghosez's formula", "known_error": "In our tests on ten bulk crystals with gaps over 1.5 eV in r²SCAN, a main entry was typically 16% from the measured one and 0.6 to 1.3 times it, but three or four times off against films of AlN and GaN, and other entries were rougher."}, "notes": ["r is in Voigt's notation, with x, y and z along a, b and c. Symmetry gives the entries that aren't listed, and all change sign in the inverted crystal.", "Each largest value is over all polarisations of the light and directions of the field. The field's sense, which isn't given, is the one that makes r positive, and its parts' signs follow that.", "A field E changes the refractive index n by −n³rE/2.", "Where a cation has a lone pair, as Pb, Bi and Sn can, r²SCAN can greatly overstate the polar distortion, as it did in PbTiO₃ and Sn₂P₂S₆.", "The values leave out spin–orbit coupling.", "The remaining notes are on the crystal's structure and ground state.", "The gap in r²SCAN+rVV10 is typically 20 to 30% too narrow, by our tests.", "With spin–orbit coupling a gap in r²SCAN+rVV10 is usually too narrow, so it needn't be nearer the real one than the gap without."], "structure": {"cell": {"a": 10.909, "c": 6.965}, "sites": [["Ba", "8c", 0.098, 0.2999, 0], ["Sn", "2a", 0, 0, 0.471], ["Te", "2a", 0, 0, 0.0463], ["Te", "8c", 0.0964, 0.2888, 0.4989]], "relaxed_in": "r²SCAN+rVV10", "starting_structure": "a calculated one from the Alexandria database"}, "values": {"largest_r_pm_per_V": 8.4, "largest_n3r_pm_per_V": 135, "largest_n3r_over_the_permittivity_along_the_field_pm_per_V": 11.1, "of_the_largest_r": {"light_polarised": "along c", "field": "along c", "electrons_part_pm_per_V": 3.99, "ions_part_pm_per_V": 4.41, "clamped_permittivity_along_the_field": 12.1, "vibrations_that_give_most": [{"frequency_cm-1": 119, "part_pm_per_V": 5.79, "kinetic_energy": "53% on Sn and 38% on Te"}, {"frequency_cm-1": 105, "part_pm_per_V": -2.78, "kinetic_energy": "56% on Te and 43% on Ba"}, {"frequency_cm-1": 108, "part_pm_per_V": 1.44, "kinetic_energy": "56% on Ba and 39% on Te"}]}, "r_pm_per_V": {"r33": -8.4, "r51": -5.26, "r13": -1.33, "r41": 0.55}, "electrons_parts_pm_per_V": {"r33": -3.99, "r51": -0.84, "r13": -0.8, "r41": 0.0}, "ions_parts_pm_per_V": {"r33": -4.41, "r51": -4.43, "r13": -0.53, "r41": 0.55}, "refractive_indices_for_light_polarised": {"across c": 2.588, "along c": 2.524}}, "ground_state": {"method": "r²SCAN+rVV10", "program": "dft", "energy_above_hull_meV_per_atom": 34, "magnetic_order": "none"}, "notes_on_the_results": {"notes": ["The electrons' response keeps r²SCAN's own gap, which is about 2.0 eV on its k-mesh, though a mesh can miss the band edges. The cell is clamped, as above its acoustic resonances, so the part that a piezoelectric strain adds is left out.", "The product n³r is largest for about the same light and field as r.", "The ratio of n³r to the clamped permittivity along the field is largest for about the same light and field as r."]}, "run_times": {"this_property": ["r²SCAN DFPT Raman tensors and χ⁽²⁾ with their ground state (10 atoms, 4×4×4 k-mesh, 8×8×8 k-mesh for the density and further k-points of its own for the field's response): 10 min on 16 vCPUs (Intel Xeon).", "r²SCAN+rVV10 finite-difference Γ-point phonons with their ground state (10 atoms, 45 k-points): 3.8 min on 16 vCPUs (Intel Xeon).", "r²SCAN DFPT permittivity and Born charges with their ground state (10 atoms, 45 k-points, 6×6×6 k-mesh for the density and further k-points of its own for the field's response): 66 s on 16 vCPUs (AMD EPYC).", "Together these used 4.1 vCPU-hours."]}}